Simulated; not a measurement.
{"material": "amorphous Ta₇₅Ti₂₅ oxide", "family": "optical oxide films and glasses", "design": {"base": "Ta", "second": "Ti", "second_percent": 25, "third": null, "third_percent": 0, "fourth": null, "fourth_percent": 0}, "nominal_atomic_percent": {"O": 70.37, "Ta": 22.22, "Ti": 7.41}, "method": "One cell of this glass, which learned potentials quenched from the melt and DFT then relaxed. One cell's values scatter about the glass's. Springs kept the hot anions from pairing. So fast a quench leaves more disorder than a real glass has, and the composition may really crystallise or unmix. VASP then calculated the cells in r²SCAN+rVV10 at one k-point, without spin. A cell counts as relaxed if no force is over 0.15 eV/Å. A learned potential proposes how the ions follow a strain or a field, and directions in which it slides are pinned. That can leave one cell's modulus a fifth too high. The moduli are Voigt's averages, an upper bound. Neighbours are counted within 1.32 times the cation's usual distance to its three nearest anions, and their means are over the cations. The mean bond length averages each kind of bond's median. The formation energy is from the elements' crystals and molecules, whose runs had their own cutoff and k-meshes, with no correction. The electrons' responses are plain r²SCAN's. The spectrum is of independent electrons on a finer mesh, with the empty bands raised by HSE06's shift. Tauc's line is fitted where α is 30,000 to 200,000 per cm, and no gap is given where it ends well below the cells' lowest transitions. The index is at 633 nm, from ε∞ in a finite field, with that spectrum's dispersion.", "check_against_measurements": {"summary": "Against measurements on dense films and bulk glasses of oxides and oxynitrides, this method's mean error, and its root-mean-square error in a change, were: density 1% low and 5% (45 cases); Young's modulus 18% low and 21% (29 cases); index 1% high and 3% (34 cases); dielectric constant κ 3% low and 37% (76 cases); Tauc gap 13% low and 23% (31 cases, and 1 with no value). Over amorphous materials of all sorts, they were 1% high and 2% for 50 bond lengths, and 1% high and 13% for 53 coordination numbers. No formation energy or thermal conductivity was compared.", "properties": {"density": {"bar": "met", "least_change_taken_as_resolved": "12%"}, "Young's modulus": {"bar": "missed, with an error in a change of 21% (23% among films), against a bar of 11% and 64% for predicting no change", "least_change_taken_as_resolved": "26%"}, "refractive index": {"bar": "missed, with an error in a change of 4.1% among films, against a bar of 3.5% and 19% for predicting no change", "least_change_taken_as_resolved": "7%"}, "dielectric constant κ": {"bar": "missed, with an error in a change of 37% (45% among films), against a bar of 15% and 90% for predicting no change", "least_change_taken_as_resolved": "57%"}, "Tauc gap": {"bar": "missed, with an error in a change of 23%, against a bar of 9% and 39% for predicting no change", "least_change_taken_as_resolved": "26%"}, "mean bond length": {"bar": "missed, with an error in a change of 2.7% among films, against a bar of 2% and 22% for predicting no change", "least_change_taken_as_resolved": "4%"}, "mean coordination number": {"bar": "missed, with an error in a change of 13% (15% among films), against a bar of 10% and 69% for predicting no change", "least_change_taken_as_resolved": "17%"}}}, "atoms_in_the_cell": {"O": 71, "Ta": 22, "Ti": 8}, "density_g_per_cm3": 7.119, "youngs_modulus_gpa": 103.273, "mean_coordination": 5.7, "mean_bond_length_angstrom": 1.955, "formation_energy_ev_per_atom": -3.094, "bulk_modulus_gpa": 75.293, "shear_modulus_gpa": 40.614, "failures": [], "structure_from_the_learned_potential": {"cubic_cell_side_angstrom": 10.937, "positions_angstrom": {"O": [[10.747, 2.396, 5.848], [9.719, 4.757, 5.251], [6.817, 1.325, 7.926], [6.587, 8.672, 4.461], [1.163, 10.013, 2.873], [5.832, 1.956, 0.032], [8.806, 2.844, 1.074], [8.847, 10.782, 3.365], [3.694, 5.73, 6.002], [2.319, 9.727, 5.549], [6.764, 4.891, 2.391], [10.167, 1.825, 9.583], [3.651, 8.729, 3.347], [8.109, 10.464, 5.718], [1.416, 3.978, 4.762], [0.68, 7.228, 9.488], [5.849, 9.876, 6.989], [6.998, 7.663, 10.487], [5.285, 9.737, 1.357], [2.173, 1.289, 4.675], [1.679, 2.116, 10.697], [1.291, 7.436, 1.68], [5.526, 2.045, 5.548], [10.708, 4.589, 8.005], [6.952, 4.622, 10.633], [9.6, 8.301, 5.0], [10.703, 4.282, 10.587], [7.65, 6.492, 5.973], [0.662, 3.277, 2.207], [5.904, 4.233, 7.212], [6.74, 1.512, 2.874], [4.787, 6.929, 1.379], [1.096, 9.644, 0.095], [2.098, 5.321, 0.054], [7.609, 0.075, 0.849], [6.567, 10.279, 9.441], [3.896, 2.874, 9.303], [4.604, 3.427, 3.537], [9.292, 1.012, 7.232], [4.395, 4.303, 1.042], [8.053, 2.281, 5.274], [1.281, 2.369, 7.856], [8.259, 5.969, 8.549], [5.253, 6.605, 3.841], [4.904, 5.209, 9.395], [10.282, 0.797, 0.942], [2.987, 7.871, 10.564], [4.431, 8.178, 5.843], [7.836, 8.606, 7.491], [10.469, 6.982, 6.794], [8.954, 6.293, 0.621], [9.207, 10.323, 9.047], [3.453, 3.334, 6.599], [0.814, 8.921, 7.671], [10.808, 10.478, 5.439], [9.56, 4.776, 2.737], [7.313, 8.251, 2.229], [3.33, 0.757, 7.394], [9.768, 9.131, 0.185], [3.759, 0.774, 2.623], [2.426, 5.211, 8.322], [3.073, 5.864, 2.992], [5.688, 6.934, 7.844], [4.483, 10.863, 4.816], [8.57, 3.602, 7.439], [9.834, 1.995, 3.545], [1.55, 7.418, 4.96], [3.336, 9.147, 8.219], [1.231, 10.899, 9.136], [3.909, 0.241, 10.152], [9.638, 8.303, 2.459]], "Ta": [[1.905, 2.598, 5.952], [10.605, 3.694, 3.925], [7.787, 10.513, 7.808], [9.429, 0.867, 5.19], [0.405, 8.643, 5.918], [2.75, 1.368, 9.183], [8.4, 9.01, 3.847], [5.131, 1.621, 3.762], [6.647, 6.199, 9.394], [10.212, 2.623, 7.887], [0.96, 5.415, 9.425], [5.375, 8.232, 2.554], [6.88, 2.698, 6.701], [3.981, 10.042, 6.642], [0.093, 2.658, 0.56], [6.429, 7.926, 6.404], [3.363, 6.92, 4.655], [8.258, 4.683, 1.356], [9.208, 5.678, 6.819], [2.725, 10.568, 3.765], [5.743, 0.07, 10.887], [1.847, 8.864, 9.37]], "Ti": [[4.843, 5.018, 2.695], [10.513, 10.785, 10.215], [8.431, 1.137, 1.938], [0.315, 8.894, 1.654], [4.113, 4.779, 7.549], [5.154, 3.667, 10.526], [2.806, 6.642, 0.992], [8.467, 8.013, 0.727]]}}, "structure_relaxed_by_dft": {"cubic_cell_side_angstrom": 10.866, "positions_angstrom": {"O": [[10.728, 2.356, 5.819], [9.688, 4.738, 5.215], [6.732, 1.313, 7.89], [6.49, 8.62, 4.407], [1.126, 9.981, 2.841], [5.873, 1.906, 0.013], [8.757, 2.812, 1.072], [8.799, 10.758, 3.339], [3.616, 5.74, 5.996], [2.289, 9.669, 5.477], [6.804, 4.869, 2.376], [10.077, 1.822, 9.522], [3.593, 8.637, 3.308], [8.049, 10.344, 5.626], [1.475, 3.967, 4.794], [0.64, 7.207, 9.524], [5.802, 9.823, 6.891], [6.903, 7.691, 10.436], [5.247, 9.642, 1.359], [2.228, 1.308, 4.599], [1.647, 2.12, 10.594], [1.317, 7.376, 1.688], [5.43, 2.018, 5.543], [10.584, 4.566, 8.007], [6.93, 4.614, 10.558], [9.509, 8.127, 4.92], [10.514, 4.299, 10.609], [7.518, 6.387, 5.909], [0.744, 3.241, 2.199], [5.854, 4.205, 7.299], [6.693, 1.478, 2.816], [4.806, 6.801, 1.393], [1.194, 9.621, 0.102], [2.054, 5.205, 0.107], [7.602, 10.807, 0.824], [6.506, 10.167, 9.347], [3.905, 2.849, 9.242], [4.608, 3.426, 3.565], [9.18, 1.019, 7.161], [4.403, 4.187, 1.068], [7.959, 2.247, 5.217], [1.278, 2.413, 7.861], [8.155, 5.954, 8.5], [5.212, 6.535, 3.872], [4.814, 5.227, 9.438], [10.231, 0.769, 0.944], [3.033, 7.753, 10.488], [4.348, 8.143, 5.799], [7.735, 8.508, 7.421], [10.346, 6.96, 6.817], [8.914, 6.346, 0.588], [9.148, 10.246, 8.935], [3.455, 3.397, 6.625], [0.948, 8.783, 7.616], [10.689, 10.359, 5.439], [9.605, 4.801, 2.68], [7.286, 8.146, 2.243], [3.205, 0.828, 7.243], [9.799, 9.053, 0.094], [3.754, 0.779, 2.529], [2.373, 5.233, 8.326], [3.059, 5.777, 2.962], [5.558, 6.841, 7.777], [4.484, 10.766, 4.728], [8.491, 3.599, 7.34], [9.807, 2.023, 3.515], [1.463, 7.356, 4.855], [3.406, 9.163, 8.212], [1.213, 10.823, 9.027], [3.88, 0.239, 10.087], [9.571, 8.392, 2.388]], "Ta": [[1.974, 2.55, 5.977], [10.627, 3.701, 3.905], [7.709, 10.428, 7.717], [9.355, 0.895, 5.125], [0.368, 8.543, 5.891], [2.723, 1.377, 9.114], [8.333, 8.973, 3.837], [5.089, 1.598, 3.717], [6.556, 6.201, 9.37], [10.135, 2.614, 7.818], [0.895, 5.397, 9.429], [5.357, 8.154, 2.561], [6.781, 2.688, 6.672], [3.924, 9.992, 6.575], [0.073, 2.642, 0.582], [6.314, 7.847, 6.33], [3.285, 6.858, 4.587], [8.298, 4.692, 1.317], [9.082, 5.635, 6.777], [2.712, 10.504, 3.695], [5.714, 0.032, 10.811], [1.897, 8.792, 9.335]], "Ti": [[4.898, 4.977, 2.691], [10.46, 10.712, 10.105], [8.375, 1.095, 1.888], [0.354, 8.844, 1.608], [4.08, 4.867, 7.577], [5.162, 3.622, 10.467], [2.81, 6.533, 1.002], [8.412, 8.053, 0.686]]}}, "run_times": ["melt and quench on the learned potential PET-MAD-S 1.6 (with VASP's single points, to correct its pressure), 6 runs (98 to 101 atoms): 7,292 to 8,422 s each on 4 vCPUs (AMD EPYC, Intel Xeon).", "r²SCAN+rVV10 relaxation in VASP, 6 runs (98 to 101 atoms): 774 to 6,377 s each on 16 vCPUs (AMD EPYC).", "r²SCAN response to a field in VASP, 4 runs (98 to 101 atoms): 1,862 to 3,033 s each on 16 vCPUs (AMD EPYC).", "r²SCAN+rVV10 force constants in VASP, 4 runs (98 to 101 atoms): 597 to 1,219 s each on 16 vCPUs (AMD EPYC, Intel Xeon).", "r²SCAN+rVV10 elastic constants in VASP, 6 runs (98 to 101 atoms): 972 to 1,801 s each on 16 vCPUs (AMD EPYC, Intel Xeon).", "HSE06 levels in VASP, 4 runs (98 to 101 atoms): 188 to 544 s each on 16 vCPUs (AMD EPYC, Intel Xeon).", "r²SCAN optical spectrum in VASP, 4 runs (98 to 101 atoms): 633 to 989 s each on 16 vCPUs (AMD EPYC, Intel Xeon)."]}